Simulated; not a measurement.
{"formula": "CdO", "space_group": "Fm-3m", "property": "relaxed structure and ground state", "method": {"name": "LDA", "program": "dft", "in_general": "The crystal is relaxed with density functional theory in a plane-wave PAW code, using LDA, the local density approximation, with spin. DFT starts from a learned potential's guess (PET-MAD or PET-OMat) where that lies near the starting structure, and from the starting structure too where the guess goes far. A few collinear magnetic orders are tried wherever a moment survives, and the relaxation keeps the starting symmetry unless such an order lowers it. All this is at 0 K, for perfectly ordered crystals, without zero-point energy, spin–orbit coupling, a Hubbard U or long-range dispersion forces.", "caveats": ["Its PAW files were made for PBE, and in tests two programs' LDA formation energies typically differed by 0.01 eV per atom, and by 0.02 in oxides."]}, "structure": {"cell": {"a": 4.634}, "sites": [["Cd", "4a", 0, 0, 0], ["O", "4b", 0.5, 0.5, 0.5]], "relaxed_in": "LDA", "starting_structure": "a measured one from the Crystallography Open Database", "before_relaxation": {"space_group": "Fm-3m", "cell": {"a": 4.696}, "sites": [["Cd", "4a", 0, 0, 0], ["O", "4b", 0.5, 0.5, 0.5]]}}, "values": {"volume_Å3_per_atom": 12.44, "density_g_per_cm3": 8.57, "formation_energy_eV_per_atom": -1.249, "band_gap_eV": 0.0, "magnetic_order": "none"}, "measured": ["Measured at an unlisted temperature: a = 4.696 Å (Zhang, Physics and Chemistry of Minerals, 1999; COD 9006671). The relaxed volume is 3.9% smaller."], "notes_on_the_results": {"notes": ["Relaxed CdO: space group Fm-3m, 2 atoms in the primitive cell, 12.44 Å³ per atom, 8.57 g/cm³", "Neighbours: Cd has 6 O at 2.32 Å [CdO₆ octahedron]. O has 6 Cd at 2.32 Å. The shortest Cd–Cd distance is 3.28 Å.", "Formation energy: −1.249 eV per atom, from hcp Cd (space group P6_3/mmc) and O₂ molecules.", "Magnetism: no moments. No lower state came from starting with parallel spins.", "Band gap (LDA): none, as the valence and conduction bands overlap, by at least 0.43 eV. The density of states at the Fermi level, averaged over about 0.1 eV, is 0.04 per eV per atom."]}, "run_times": {"this_calculation": ["LDA single point, 4 runs (2 atoms): from 2 s (9×9×9 k-mesh, light settings) to 4 s (9×9×9 k-mesh, spin-polarised, light settings) on 4 vCPUs (Intel Xeon), summing to 13 s.", "LDA relaxation, 2 runs (2 atoms): 5 s (15×15×15 k-mesh, 3 steps) and 17 s (20×20×20 k-mesh, 4 steps) on 4 vCPUs (Intel Xeon).", "LDA single point with band energies, 3 runs (2 atoms, 12×12×12 k-mesh): from 3 s (bands at 12 k-points) to 5 s (bands at 828 k-points) on 4 vCPUs (Intel Xeon), summing to 13 s.", "Together these used 3.2 vCPU-minutes."]}}